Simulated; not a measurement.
{"formula": "CaScTiIr2", "space_group": "I-4m2", "property": "Mössbauer parameters", "of": {"nucleus": "193Ir"}, "method": {"name": "r²SCAN", "program": "dft", "known_error": "These runs use's own PAW data, which differ from the ground state's."}, "notes": ["Spin–orbit coupling is left out, which can move the gradients at and beside Ir. In our tests it moved some heavy elements' by next to nothing, and Bi's in Bi₂Se₃ by over half."], "structure": {"cell": {"a": 4.27, "c": 11.17}, "sites": [["Ca", "2a", 0, 0, 0], ["Sc", "2c", 0, 0.5, 0.25], ["Ti", "2d", 0, 0.5, 0.75], ["Ir", "4e", 0, 0, 0.3848]], "relaxed_in": "r²SCAN", "starting_structure": "a calculated one from the Alexandria database"}, "values": {"sites": {"Ir": {"isomer_shift_mm_per_s": 2.82, "quadrupole_splitting_mm_per_s": -4.22, "Vzz_1e21_V_per_m2": -27.3, "asymmetry": 0.17, "Vzz_axis": "along c (towards a neighbouring Ir)"}}}, "ground_state": {"method": "r²SCAN", "program": "dft", "energy_above_hull_meV_per_atom": 79, "magnetic_order": "none"}, "notes_on_the_results": {"notes": ["The parameters are for atoms at rest. Velocities are for the γ ray of 73 keV. The splitting has the sign of eQVzz, for the ground level's tabulated quadrupole moment Q of +751 mb (Stone, IAEA, INDC(NDS)-0833, 2021).", "By Löwdin's projections in the DFT code, Ir's d orbitals hold 8.16 electrons, and dxy + dx²−y² − (dxz + dyz)/2 − dz² is +0.11, with z along the axis of Vzz. These counts move charge from anions to cations, so they compare only between sites with like neighbours, and to about 0.03 electron. A positive imbalance makes Vzz more positive, but uneven p orbitals, which aren't counted, often outweigh it.", "The isomer shift is against Ir metal, from the density at the nucleus by a straight line that is fitted to the measured shifts of 7 sites. So few sites make the known error itself unsure, and five of them are complex ions, which we calculated in salts of our own choice."]}, "run_times": {"this_property": ["r²SCAN single point with electric field gradients (5 atoms, 4,000 k-points): 1.9 min on 4 vCPUs (Intel Xeon).", "r²SCAN single point with electric field gradients on a coarser k-mesh as a check (5 atoms, 1,944 k-points): 19 s on 4 vCPUs (Intel Xeon).", "r²SCAN single point (5 atoms, 864 k-points): 18 s on 4 vCPUs (Intel Xeon).", "Together these used 9.9 vCPU-minutes."]}}